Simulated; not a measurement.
{"formula": "SrYPd4In2", "space_group": "P-6m2", "property": "surface energy and work function", "of": {"face": "(1 0 -1 1)", "terminations": ["Pd, with Pd at 0.69 Å beneath it as cut", "In, with Pd at 0.98 Å beneath it as cut"]}, "method": {"name": "r²SCAN on a slab", "program": "dft", "known_error": "In our r²SCAN tests, work functions were 0.2 eV too low on average and up to 0.7 (37 faces of 16 crystals), and five elements' mean surface energies within 21% of measurement; compounds' are untested."}, "notes": ["The surface stress is rough: in our test on one face of a metal, it went from 0.8 to 1.9 N/m with the mesh and the thickness.", "The cut isn't flat, but goes round some atoms.", "The cut breaks 12.7 Pd–In (2.73 to 2.76 Å), 8.5 Sr–Pd (3.26 Å), 6.3 Sr–In (3.65 Å), 4.2 Pd–Pd (2.99 Å), 4.2 Y–In (3.47 Å) and 4.2 Y–Pd (3.04 Å) bonds per nm², for the two new faces together.", "The slab's two sides differ, so its energy and stress are their means, and any pair of numbers is in the order of the terminations.", "The slab is bare and stoichiometric. A learned potential (PET-OMat) chose its cut and starting positions, from which r²SCAN relaxed it, with its middle held. A reconstruction may have been missed, and no other thickness was tried."], "values": {"mean_surface_energy_J_per_m2": 1.13, "work_function_eV": [4.12, 3.73], "mean_tensile_surface_stress_averaged_over_directions_N_per_m": 0.7, "outer_atoms_move_out_from_slab_middle_A": [{"Pd": -0.26}, {"In": -0.11}]}, "structure": {"cell": {"a": 4.601, "c": 9.477}, "sites": [["Sr", "1a", 0, 0, 0], ["Y", "1d", "1/3", "2/3", 0.5], ["Pd", "2g", 0, 0, 0.3442], ["Pd", "2h", "1/3", "2/3", 0.1986], ["In", "2i", "2/3", "1/3", 0.2643]], "relaxed_in": "r²SCAN", "starting_structure": "a calculated one from the Open Quantum Materials Database", "slab": {"atoms": 24, "thickness_A": 11.0, "surface_cell": {"a": 4.6, "b": 10.53, "gamma": 77.4}}}, "ground_state": {"method": "r²SCAN", "program": "dft", "energy_above_hull_meV_per_atom": 21, "magnetic_order": "none"}, "notes_on_the_results": {"notes": ["Another cut of this face gives 1.14 J/m², as the mean of its two sides."]}, "run_times": {"this_property": ["The learned potential PET-OMat, first guess at the structure, which DFT may not use (8 atoms): 7 s on 4 vCPUs (AMD EPYC).", "The learned potential PET-OMat, screening and relaxations of candidate slabs, 3 runs (at most 112 atoms): from 60 s (1 face) to 5.2 min (12 faces) on 16 vCPUs, summing to 7.2 min.", "r²SCAN relaxation in a fixed cell, 6 runs (cell with vacuum): from 9 s (16 atoms, 64 k-points, 4 steps) to 5.0 min (48 atoms, 16 k-points, 5 steps) on 16 vCPUs, summing to 11 min.", "r²SCAN single point, 8 runs: from 20 s (16 atoms, 144 k-points, cell with vacuum) to 2.9 min (48 atoms, 36 k-points, cell with vacuum) on 16 vCPUs, summing to 13 min.", "r²SCAN single point, 3 runs (8 atoms): from 39 s (1,008 k-points) to 5.2 min (1,296 k-points) on 4 vCPUs (Intel Xeon), summing to 9.0 min.", "Together these used 8.9 vCPU-hours.", "These runs were for 6 cuts of its faces together."]}}